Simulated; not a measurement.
{"formula": "AgPd2AuO4", "space_group": "P2/m", "property": "band gap", "method": {"name": "HSE06, without phonons or spin–orbit coupling, but for the values that name the coupling", "program": "dft", "known_error": "We have no test on such crystals, and in our tests on nine compounds of Pd, Pt or Ir without moments, none an oxide, fluoride or chloride, HSE06 missed the measured gap by 0.3 eV on average, either way."}, "notes": ["HSE06's band edges were sought on its k-mesh, at points where the ground state's bands lie at or near their edges, and where its own levels pointed to a narrower gap. So a place that symmetry doesn't fix is usually taken from those bands, and is only rough.", "The change that spin–orbit coupling makes to the gap is from HSE06 made self-consistent with it.", "Coordinates of k are in the reciprocal axes of the conventional cell.", "The remaining notes are on the crystal's structure and ground state.", "r²SCAN puts Cu's and Ag's filled d levels too high, so such a compound's gap is typically 0.8 to 1.5 eV too narrow, and can close."], "values": {"band_gap_eV": 0.59, "gap_type": "indirect", "valence_top_at": "zone-boundary point k = (0, 0.5, 0)", "conduction_bottom_at": "near k = (0.19, 0.31, 0.32)", "least_direct_gap_eV": 1.2, "least_direct_gap_at": "near k = (0.33, 0.36, 0.17)", "band_gap_with_spin_orbit_eV": 0.47, "least_direct_gap_with_spin_orbit_eV": 1.08}, "structure": {"cell": {"a": 6.331, "b": 3.031, "c": 6.332, "beta": 119.63}, "sites": [["Ag", "1a", 0, 0, 0], ["Pd", "1f", 0, 0.5, 0.5], ["Pd", "1g", 0.5, 0, 0.5], ["Au", "1d", 0.5, 0, 0], ["O", "2m", 0.1467, 0, 0.7406], ["O", "2n", 0.2574, 0.5, 0.3986]], "relaxed_in": "r²SCAN", "starting_structure": "a calculated one, made by putting other elements into a structure from the Materials Project or the Crystallography Open Database and relaxing it with the learned potential PET-OMat"}, "ground_state": {"method": "r²SCAN", "program": "dft", "energy_above_hull_meV_per_atom": 12, "band_gap_eV": 0.0, "band_gap_with_spin_orbit_eV": 0.0, "magnetic_order": "none"}, "notes_on_the_results": {"notes": ["The structure was relaxed as a metal's, since r²SCAN leaves it no gap."]}, "run_times": {"this_property": ["HSE06 single point with band energies (8 atoms, 150 k-points, bands at 8 k-points): 19 s on 16 vCPUs (AMD EPYC).", "HSE06 single point (8 atoms, 150 k-points): 17 s on 16 vCPUs (AMD EPYC).", "HSE06+SOC single point with band energies (8 atoms, 150 k-points, bands at 3 k-points): 2.5 min on 16 vCPUs (Intel Xeon).", "Together these used 49 vCPU-minutes."]}}